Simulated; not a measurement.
{"formula": "TiFeRuRh", "space_group": "F-43m", "property": "optical response and colour of a metal", "method": {"name": "r²SCAN", "program": "dft", "known_error": "In our tests on 21 metals, its reflectance near 633 nm missed the measured one by 4 percentage points in the median, but by 19 to 28 in copper, TiN and AuAl₂, and in an earlier test by 38 in VN."}, "notes": ["The spectrum is that of independent particles, without local fields or spin–orbit coupling. The free electrons' damping isn't calculated, but taken as 0.1 eV. The transitions between bands are smeared by 0.1 eV, and their lifetimes, which would smooth peaks and dips, are left out.", "A reflectance is a flat surface's at normal incidence, and the colour is that of its mirror reflection in daylight. They and ε are means over polarisations. The film is free-standing and has that mean ε, and the sunlight is AM1.5G. The sphere is far smaller than the wavelength, and a value for a range is a mean over photon energy. The dip is the lowest clear local minimum from 390 to 750 nm, and its place is only rough.", "These are the figures of the magnetic order that is given, and can change much with that order. The plasma energy and colour can be far off if the moments are false.", "The lowest plasmon is taken as the first energy at which ε₁ rises through zero with an ε₂ under 2, or under 5 if that zero is sharp. The strongest peak of energy loss can lie far higher. Over 8 eV ε₁ often grazes zero, so the plasmon can be many eV wide, and another zero could have counted. Its energy hasn't been tested against measurement.", "The remaining notes are on the crystal's structure and ground state.", "r²SCAN puts the magnetic metals Cr, Fe and Co too low in energy beside many of their compounds, so one that has been made can seem unstable, most of all where that element is among its competing phases.", "r²SCAN can give a metal moments that are too large, or that the real one lacks, and can choose the wrong order."], "caution": "The crystal's structure or ground state is in some doubt; see the notes after the results.", "values": {"unscreened_plasma_energy_of_free_electrons_eV": 3.5, "lowest_plasmon_eV": 9.96, "interband_onset_eV": null, "reflectance_percent": {"450 nm": 61, "550 nm": 57, "633 nm": 59, "650 nm": 59}, "permittivity_at_633_nm": {"ε1": 15, "ε2": 37}, "dip_in_reflectance": {"wavelength_nm": 400, "reflectance_percent": 58}, "interband_ε2": {"0.5 eV": 42, "0.75 eV": 41, "1 eV": 38, "1.25 eV": 31, "1.5 eV": 29, "2 eV": 37, "3 eV": 27, "5 eV": 9.7}, "colour_CIELAB": {"L*": 81, "a*": 3, "b*": -3, "C*": 4}, "sunlight_absorbed_by_an_opaque_piece_percent": 41, "daylight_through_a_10_nm_film_percent": 12, "absorption_of_a_small_sphere_in_water_um2_per_um3": {"400 to 700 nm": 7.3, "700 to 1350 nm": 3.2}, "mean_interband_ε2_from_800_to_2500_nm": 36}, "structure": {"cell": {"a": 6.059}, "sites": [["Ti", "4a", 0, 0, 0], ["Fe", "4b", 0.5, 0.5, 0.5], ["Ru", "4c", 0.25, 0.25, 0.25], ["Rh", "4d", 0.75, 0.75, 0.75]], "relaxed_in": "r²SCAN", "starting_structure": "a calculated one from the Alexandria database"}, "ground_state": {"method": "r²SCAN", "program": "dft", "energy_above_hull_meV_per_atom": 32, "magnetic_order": "ferromagnetic"}, "notes_on_the_results": {"notes": ["The mean ε₁ first rises through zero at 0.44 eV, but with an ε₂ of 54 that is too damped to count as a plasmon. The lowest zero that is sharp, or has little loss, is the plasmon at 9.96 eV.", "Up to 8 eV, the mean ε₂ of the transitions between bands has local peaks of 42 at 0.6 eV, 37 at 2.0 eV and 35 at 2.6 eV. It is already over 1 at 0.3 eV, the lowest energy that is looked at, so no onset is given. A clear window, in which it stays under 1 just above the plasmon, is looked for only where the plasmon lies under 5 eV.", "The absorption of a small sphere of it in water has no strong, clear peak between 0.5 and 5 eV, but rises to 45 μm² per μm³ by 5 eV. The sphere's plasmon needs ε₁ near −3.5 and a small ε₂.", "The remaining notes are on the crystal's structure and ground state.", "The ground state leaves out spin–orbit coupling, which is strong on Ru, and can change or remove the moments, and with them the order and any gap."]}, "run_times": {"this_property": ["r²SCAN single point with independent-particle optics (4 atoms, 16×16×16 k-mesh, 71 bands, k·p interpolation between the k-points, spin-polarised): 2.0 min on 4 vCPUs (Intel Xeon)."]}}